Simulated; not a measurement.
{"formula": "Ca2TiSnSi2O10", "space_group": "P-1", "property": "relaxed structure and formation energy", "method": {"name": "r²SCAN", "program": "dft", "known_error": "On oxides and halides in our tests, it missed measured formation enthalpies by 0.07 eV per atom and volumes by 1% on average. Its competing phases and elements may have used any of our builds. Put on one zero, their energies agreed within 0.13 meV per atom in nine of ten, but about one magnetic run in fifty ended in another state."}, "notes": ["A learned potential took the relaxation's first steps, and DFT finished it. No distortion of lower symmetry was looked for, except any that an order of spins or orbitals brings, so the crystal may be unstable against one.", "The values with spin–orbit coupling rest on a further run, with no atom moved. All the others leave it out.", "The hull is built from a list of measured and predicted phases of these elements, in the same method. Most of those were relaxed by a learned potential and then loosely by DFT, which in a few left the potential's cell as it was.", "In our tests the cohesive energies of 22 transition metals missed by 0.4 eV per atom on average, and a compound carries its elements' errors in proportion.", "A label such as O1 counts that element's sites, in the structure's order.", "Our list of phases has no other structure of this formula, so none was compared.", "In a wide-gap oxide of Ti, V, Nb, Ta, Mo or W, the gap in r²SCAN is typically 0 to 15% below the measured edge of absorption, by our tests."], "values": {"formation_energy_eV_per_atom": -3.036, "energy_above_hull_meV_per_atom": 1, "cohesive_energy_eV_per_atom": 6.15, "band_gap_eV": 3.69, "gap_is_direct": false, "least_direct_gap_eV": 3.7, "density_g_per_cm3": 4.05, "volume_Å3_per_atom": 11.87, "magnetic_order": "none", "formation_energy_with_spin_orbit_eV_per_atom": -3.035, "band_gap_with_spin_orbit_eV": 3.69, "least_direct_gap_with_spin_orbit_eV": 3.7, "dimensions_of_bonding": 3, "is_polar": false, "nearest_neighbours_Å": {"Si–O": 1.63, "Ti–O": 1.85, "Sn–O": 1.97, "Ca–O": 2.25}, "neighbours": {"Ca": "8 O at 2.25 to 2.99 Å [1 more O at 3.45 Å]", "Ti": "6 O (2 at 1.85, 2 at 2.02 and 2 at 2.03 Å) [TiO₆ octahedron, angles 87 to 93°]", "Sn": "6 O (2 at 1.97, 2 at 2.07 and 2 at 2.10 Å) [SnO₆ octahedron]", "Si": "4 O (2 at 1.63 and 2 at 1.64 Å) [SiO₄ tetrahedron, angles 103 to 113°]", "O1": "1 Ti at 1.85 Å, 1 Sn at 1.97 Å (Ti–O–Sn 138°) and 1 Ca at 2.25 Å", "O2": "1 Si at 1.64 Å, 1 Ti at 2.03 Å (Si–O–Ti 127°) and 2 Ca at 2.43 and 2.57 Å", "O3": "1 Si at 1.63 Å, 1 Sn at 2.07 Å (Si–O–Sn 140°) and 1 Ca at 2.38 Å", "O4": "1 Si at 1.63 Å, 1 Sn at 2.10 Å (Si–O–Sn 127°) and 2 Ca at 2.44 and 2.81 Å", "O5": "1 Si at 1.64 Å, 1 Ti at 2.02 Å (Si–O–Ti 139°) and 2 Ca at 2.45 and 2.99 Å"}, "shortest_distances_of_other_pairs_Å": {"Ca–Si": 3.06, "Ti–Si": 3.3, "Sn–Si": 3.34, "Ca–Ti": 3.36, "Ca–Sn": 3.42, "Ti–Sn": 3.57, "Ca–Ca": 3.86, "Si–Si": 3.93}, "lowest_mixture_of_other_formulas": [{"formula": "CaSnSiO5", "space_group": "C2/c", "share_of_atoms": 0.5, "formation_energy_eV_per_atom": -2.752, "structure_is_from": "the Materials Project"}, {"formula": "CaTiSiO5", "space_group": "P2_1/c", "share_of_atoms": 0.5, "formation_energy_eV_per_atom": -3.323, "structure_is_from": "the Materials Project"}], "energy_above_that_mixture_meV_per_atom": 1}, "structure": {"cell": {"a": 5.462, "b": 5.534, "c": 7.132, "alpha": 104.47, "beta": 103.35, "gamma": 106.02}, "sites": [["Ca", "2i", 0.3334, 0.6666, 0.2245], ["Ti", "1a", 0, 0, 0], ["Sn", "1b", 0, 0, 0.5], ["Si", "2i", 0.3211, 0.6837, 0.7513], ["O", "2i", 0.0799, 0.9243, 0.2405], ["O", "2i", 0.1001, 0.6843, 0.8735], ["O", "2i", 0.2682, 0.3871, 0.5994], ["O", "2i", 0.3222, 0.8879, 0.6206], ["O", "2i", 0.386, 0.2418, 0.0783]], "relaxed_in": "r²SCAN", "before_relaxation": {"source": "a calculated one from the Materials Project", "space_group": "P-1", "cell": {"a": 5.564, "b": 5.57, "c": 7.223, "alpha": 104.08, "beta": 104.23, "gamma": 105.66}, "sites": [["Ca", "2i", 0.3272, 0.662, 0.2447], ["Ti", "1a", 0, 0, 0], ["Sn", "1b", 0, 0, 0.5], ["Si", "2i", 0.3239, 0.6855, 0.7535], ["O", "2i", 0.0773, 0.9217, 0.2409], ["O", "2i", 0.1104, 0.6894, 0.8783], ["O", "2i", 0.2622, 0.3908, 0.5934], ["O", "2i", 0.3265, 0.8928, 0.6233], ["O", "2i", 0.3786, 0.2486, 0.0872]]}}, "notes_on_the_results": {"notes": ["Through its 8 O, Ca shares edges with 3 Ca, 2 Ti, 2 Sn and 2 Si, and corners with 1 Ti and 3 Si. Through its 6 O, Ti shares edges with 4 Ca, and corners with 2 Ca, 2 Sn and 4 Si. Through its 6 O, Sn shares edges with 4 Ca, and corners with 2 Ti and 4 Si. Through its 4 O, Si shares edges with 2 Ca, and corners with 3 Ca, 2 Ti and 2 Sn.", "The formation energy is relative to fcc Ca, ω-Ti (lower in r²SCAN than its usual form), grey Sn, diamond Si and O₂ molecules.", "No moments survive from a start with parallel spins.", "The band gap is indirect, from the zone-boundary point k = (0, 0.5, −0.5) to the zone-boundary point k = (0, 0.5, 0). The least direct gap lies at the zone-boundary point k = (0, 0.5, −0.5). Here k is in the reciprocal axes of the conventional cell."]}, "run_times": {"relaxation_and_ground_state": ["The learned potential PET-MAD, first guess at the structure, which DFT may not use (16 atoms): 14 s on 4 vCPUs (Intel Xeon).", "r²SCAN single point, 3 runs (16 atoms): from 8 s (45 k-points) to 28 s (245 k-points) on 4 vCPUs, summing to 48 s.", "r²SCAN relaxation (16 atoms, 60 k-points, 6 steps): 37 s on 4 vCPUs (Intel Xeon Platinum 8259CL).", "r²SCAN single point with band energies, 2 runs (16 atoms, 60 k-points): 15 s (bands at 60 k-points) and 30 s (bands at 204 k-points) on 4 vCPUs.", "r²SCAN single point with band energies (16 atoms, 60 k-points, bands at 15 k-points): 5 s on 16 vCPUs (AMD EPYC).", "r²SCAN+SOC single point with band energies (16 atoms, 45 k-points, bands at 13 k-points): 10 s on 16 vCPUs (AMD EPYC).", "Together these used 14 vCPU-minutes."]}}